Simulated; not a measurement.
{"material": "amorphous Ti₀.₈Hf₀.₂O₁.₄₅N₀.₃₆ on GaN", "family": "amorphous insulators on GaN and silicon carbide", "design": {"channel": "GaN", "host": "Ti", "guest": "Hf", "share": 0.2, "nitrogen": 0.2}, "what": "one cell of amorphous Ti₀.₈Hf₀.₂O₁.₄₅N₀.₃₆", "formula": "Hf8Ti31N14O57", "method": "Quenched from the melt with the learned potential PET-MAD, which also gave the vibrations, and relaxed with its cell in r²SCAN (our DFT code). The gap with vibrations is from one snapshot, so its difference from the gap at rest is noisy. A gap is at Γ. It passes over one filled level for every 20 anions, and up to as many empty ones that are spread over fewer than ten atoms. The optical permittivity is from r²SCAN in VASP.", "check_against_measurements": {"summary": "Barriers for holes were compared with 18 photoemission values from three groups, mostly of simple oxides on GaN. A change of insulator within one group's values was 0.63 eV off, against 1.03 eV for predicting no change, but among the metal oxides alone it was hardly better than predicting no change. Barriers for electrons failed the same check (1.6 eV off, no better than no change), and oxynitrides, the interface's own dipole and the other properties are unchecked.", "properties": {"barrier for holes": {"bar": "missed, with an error in a change of 0.63 eV, where 0.5 was allowed and predicting no change gives 1.03", "least_change_taken_as_resolved": "0.65 eV"}}, "failed": {"barrier for electrons": "an error in a change of 1.63 eV, against a bar of 0.50 and 1.60 for predicting no change"}}, "known_limit": "Against 12 measured cases on GaN and SiC, ten of this method's conduction edges were within about 0.8 eV, as often high as low. MgO's was about 3 eV too low, and that of an oxide of Al and Ti 1.5 eV too high. So a change in the barrier for electrons between insulators was no better than predicting none.", "caveats": ["By our own rule, a cell is partly crystallised if its cations' strongest Bragg peak is over half a perfect crystal's. Glassy ones have 0.15 to 0.4 of it, and some lie between.", "The hybrid's gaps of these glasses can miss those of real films by about 2 eV either way. Silica's is 9.9 eV against a measured 8.9 (Afanas'ev and Stesmans, 2000), and MgO's barriers on GaN are 2.3 eV for holes and 0.1 for electrons, against a measured 1.2 and 2.8 (Supardan and colleagues, 2019)."], "quench_ps": 14.4, "partly_crystallised": false, "gap_ev": {"r2scan": 2.726, "hse06": 3.729, "dielectric_dependent_pbe0": 4.032, "dielectric_dependent_pbe0_with_vibrations": 3.967}, "cations": {"Hf": {"anions_around": 5.875, "median_bond_angstrom": 2.109}, "Ti": {"anions_around": 5.161, "median_bond_angstrom": 1.945}}, "largest_force_left_ev_angstrom": 0.031, "structure_from_learned_potential": {"lattice_angstrom": [[11.331, 0.0, 0.0], [0.0, 11.331, 0.0], [0.0, 0.0, 11.331]], "sites_fractional": [["O", 0.443, 0.9063, 0.757], ["Hf", 0.0363, 0.3477, 0.9973], ["O", 0.7845, 0.997, 0.0525], ["N", 0.1506, 0.7848, 0.8534], ["Ti", 0.5824, 0.202, 0.0792], ["O", 0.6331, 0.9744, 0.3662], ["Ti", 0.8318, 0.687, 0.2894], ["O", 0.3037, 0.9125, 0.9799], ["O", 0.9025, 0.7111, 0.0038], ["Ti", 0.2995, 0.9254, 0.5158], ["O", 0.3317, 0.7994, 0.4247], ["Ti", 0.8288, 0.4375, 0.1537], ["O", 0.9867, 0.5034, 0.1119], ["Ti", 0.9018, 0.4145, 0.4687], ["O", 0.406, 0.0338, 0.5487], ["O", 0.5294, 0.5178, 0.8385], ["O", 0.1238, 0.4914, 0.3107], ["Ti", 0.7957, 0.8257, 0.023], ["Hf", 0.7995, 0.1248, 0.6137], ["O", 0.1687, 0.2044, 0.3361], ["O", 0.5128, 0.5922, 0.2792], ["Hf", 0.5496, 0.9969, 0.6439], ["Ti", 0.6161, 0.3225, 0.5784], ["O", 0.6521, 0.7523, 0.0026], ["Ti", 0.5833, 0.4519, 0.2635], ["O", 0.6723, 0.724, 0.357], ["N", 0.7509, 0.3368, 0.7191], ["O", 0.0447, 0.8098, 0.5351], ["Ti", 0.0022, 0.9424, 0.4248], ["Ti", 0.7233, 0.045, 0.8944], ["O", 0.0306, 0.0102, 0.2655], ["O", 0.4711, 0.3499, 0.641], ["Ti", 0.5196, 0.9986, 0.2474], ["N", 0.7372, 0.561, 0.2074], ["O", 0.6107, 0.369, 0.3981], ["Ti", 0.1419, 0.8506, 0.0258], ["O", 0.5847, 0.1622, 0.2419], ["Ti", 0.1983, 0.0453, 0.2721], ["N", 0.2764, 0.4989, 0.0395], ["Ti", 0.5727, 0.6791, 0.6078], ["O", 0.2383, 0.8815, 0.6631], ["Ti", 0.9078, 0.5655, 0.9381], ["Ti", 0.6928, 0.8551, 0.4506], ["N", 0.0379, 0.3374, 0.4739], ["O", 0.2744, 0.1263, 0.1145], ["O", 0.7945, 0.593, 0.8274], ["N", 0.6117, 0.7363, 0.7563], ["Ti", 0.7607, 0.8153, 0.7188], ["Ti", 0.5378, 0.6653, 0.8957], ["O", 0.5507, 0.8311, 0.5405], ["O", 0.1932, 0.2879, 0.9297], ["O", 0.0521, 0.5139, 0.8866], ["O", 0.6431, 0.5153, 0.5995], ["Ti", 0.8221, 0.2825, 0.8585], ["O", 0.4279, 0.6129, 0.6209], ["O", 0.8288, 0.1073, 0.2599], ["O", 0.7881, 0.8895, 0.8626], ["O", 0.0104, 0.9333, 0.0438], ["O", 0.2094, 0.8933, 0.1867], ["O", 0.4364, 0.3973, 0.1902], ["N", 0.9548, 0.0671, 0.5173], ["O", 0.8001, 0.2789, 0.4937], ["O", 0.9939, 0.7102, 0.2488], ["Ti", 0.363, 0.0702, 0.9949], ["O", 0.2912, 0.0988, 0.8551], ["O", 0.3755, 0.7023, 0.871], ["Ti", 0.0685, 0.3458, 0.2998], ["Ti", 0.913, 0.6994, 0.5405], ["Ti", 0.9214, 0.0577, 0.1338], ["N", 0.8897, 0.3607, 0.2937], ["O", 0.1352, 0.692, 0.0518], ["O", 0.3696, 0.0064, 0.3019], ["O", 0.8654, 0.8269, 0.4138], ["O", 0.0643, 0.0298, 0.7839], ["O", 0.921, 0.7624, 0.7065], ["Hf", 0.1076, 0.1721, 0.506], ["Ti", 0.3361, 0.81, 0.2655], ["Ti", 0.1069, 0.6131, 0.1999], ["Ti", 0.4217, 0.4842, 0.7166], ["O", 0.7516, 0.7151, 0.574], ["N", 0.2744, 0.6623, 0.2289], ["O", 0.2768, 0.4936, 0.7751], ["O", 0.9038, 0.5239, 0.6112], ["N", 0.1694, 0.9999, 0.4382], ["N", 0.8469, 0.4059, 0.9761], ["O", 0.9887, 0.2664, 0.8387], ["O", 0.1809, 0.2067, 0.6594], ["N", 0.6232, 0.1617, 0.5806], ["Ti", 0.7689, 0.5009, 0.6984], ["Hf", 0.7401, 0.2375, 0.3212], ["Hf", 0.0685, 0.8683, 0.7187], ["Ti", 0.3805, 0.5612, 0.1545], ["N", 0.498, 0.8345, 0.2065], ["O", 0.8922, 0.5889, 0.4135], ["O", 0.6841, 0.3359, 0.1669], ["O", 0.8247, 0.1176, 0.7907], ["N", 0.7366, 0.9485, 0.6182], ["O", 0.9603, 0.1923, 0.0664], ["Ti", 0.1462, 0.1685, 0.8066], ["Hf", 0.2993, 0.3227, 0.0737], ["O", 0.5005, 0.6253, 0.0633], ["O", 0.5926, 0.0479, 0.8153], ["Hf", 0.2112, 0.6004, 0.9006], ["O", 0.5216, 0.0442, 0.0703], ["Ti", 0.3167, 0.8514, 0.8219], ["Ti", 0.6053, 0.7152, 0.178], ["O", 0.7648, 0.8025, 0.1833], ["O", 0.7028, 0.2018, 0.9662], ["O", 0.1374, 0.3211, 0.148], ["O", 0.4464, 0.2401, 0.0015]]}, "structure_after_r2scan": {"lattice_angstrom": [[11.308, -0.113, 0.02], [-0.113, 11.143, -0.154], [0.02, -0.154, 11.617]], "sites_fractional": [["O", 0.439, 0.8971, 0.7466], ["Hf", 0.0504, 0.346, 0.0058], ["O", 0.7879, 1.0, 0.0471], ["N", 0.1502, 0.7886, 0.8597], ["Ti", 0.5875, 0.1969, 0.0772], ["O", 0.6261, 0.9835, 0.378], ["Ti", 0.8292, 0.6976, 0.2879], ["O", 0.3113, 0.9027, 0.9959], ["O", 0.8969, 0.7018, 0.0043], ["Ti", 0.2908, 0.9242, 0.5219], ["O", 0.324, 0.8025, 0.4235], ["Ti", 0.8343, 0.4375, 0.1553], ["O", 0.9956, 0.5003, 0.1166], ["Ti", 0.9027, 0.4201, 0.4598], ["O", 0.4024, 0.0322, 0.5524], ["O", 0.5126, 0.5158, 0.8325], ["O", 0.1209, 0.5009, 0.314], ["Ti", 0.7971, 0.826, 0.0188], ["Hf", 0.7969, 0.1486, 0.6177], ["O", 0.1741, 0.2108, 0.341], ["O", 0.5157, 0.5962, 0.2679], ["Hf", 0.5471, 0.0015, 0.6463], ["Ti", 0.5853, 0.3305, 0.5519], ["O", 0.6481, 0.7634, 0.9995], ["Ti", 0.5864, 0.4554, 0.2539], ["O", 0.6723, 0.7328, 0.3494], ["N", 0.8033, 0.3252, 0.7189], ["O", 0.0377, 0.815, 0.537], ["Ti", 0.9963, 0.9523, 0.4298], ["Ti", 0.7218, 0.0409, 0.8918], ["O", 0.0295, 0.0141, 0.2733], ["O", 0.4427, 0.3501, 0.6158], ["Ti", 0.5194, 0.0024, 0.2554], ["N", 0.7396, 0.5627, 0.2059], ["O", 0.6001, 0.3688, 0.3859], ["Ti", 0.1435, 0.8485, 0.0315], ["O", 0.5862, 0.1632, 0.2389], ["Ti", 0.1964, 0.0474, 0.2826], ["N", 0.2848, 0.4944, 0.0297], ["Ti", 0.5739, 0.6776, 0.6107], ["O", 0.2296, 0.8838, 0.6667], ["Ti", 0.9095, 0.5558, 0.9364], ["Ti", 0.6865, 0.8597, 0.4538], ["N", 0.0396, 0.3454, 0.471], ["O", 0.2788, 0.1231, 0.1169], ["O", 0.8009, 0.5743, 0.8234], ["N", 0.6136, 0.7327, 0.7557], ["Ti", 0.758, 0.8213, 0.7146], ["Ti", 0.5293, 0.6668, 0.8929], ["O", 0.5478, 0.8276, 0.5425], ["O", 0.2036, 0.2711, 0.9345], ["O", 0.0576, 0.5062, 0.8938], ["O", 0.6428, 0.4917, 0.6092], ["Ti", 0.8391, 0.2732, 0.8644], ["O", 0.428, 0.6074, 0.6143], ["O", 0.8249, 0.1018, 0.2592], ["O", 0.7906, 0.8857, 0.8607], ["O", 0.0085, 0.9281, 0.0523], ["O", 0.2072, 0.894, 0.1935], ["O", 0.441, 0.3974, 0.1799], ["N", 0.9524, 0.0838, 0.5183], ["O", 0.7925, 0.2895, 0.4849], ["O", 0.994, 0.718, 0.2495], ["Ti", 0.3666, 0.0607, 0.0041], ["O", 0.2868, 0.061, 0.856], ["O", 0.3753, 0.7123, 0.8741], ["Ti", 0.0748, 0.3485, 0.3006], ["Ti", 0.9086, 0.7025, 0.5351], ["Ti", 0.923, 0.055, 0.1376], ["N", 0.8943, 0.3613, 0.2912], ["O", 0.1371, 0.6888, 0.0531], ["O", 0.37, 0.0128, 0.3053], ["O", 0.8612, 0.8343, 0.4158], ["O", 0.0536, 0.0237, 0.7874], ["O", 0.9128, 0.7592, 0.7018], ["Hf", 0.1115, 0.1834, 0.5105], ["Ti", 0.333, 0.8119, 0.2672], ["Ti", 0.104, 0.6167, 0.2018], ["Ti", 0.4089, 0.4838, 0.7095], ["O", 0.7438, 0.7163, 0.5679], ["N", 0.2773, 0.6608, 0.2231], ["O", 0.2647, 0.5013, 0.7658], ["O", 0.9055, 0.5318, 0.5996], ["N", 0.1667, 0.0062, 0.4433], ["N", 0.8562, 0.398, 0.9845], ["O", 0.0016, 0.2513, 0.8552], ["O", 0.1763, 0.2027, 0.6684], ["N", 0.6193, 0.1744, 0.5888], ["Ti", 0.7823, 0.4855, 0.6937], ["Hf", 0.7418, 0.2375, 0.3168], ["Hf", 0.0637, 0.8612, 0.7247], ["Ti", 0.3844, 0.5631, 0.1452], ["N", 0.4962, 0.8358, 0.2102], ["O", 0.8863, 0.5947, 0.4071], ["O", 0.6898, 0.3346, 0.1649], ["O", 0.8225, 0.1117, 0.7911], ["N", 0.7322, 0.9556, 0.619], ["O", 0.9694, 0.1923, 0.0798], ["Ti", 0.1481, 0.1575, 0.8117], ["Hf", 0.3092, 0.3177, 0.073], ["O", 0.5081, 0.6233, 0.057], ["O", 0.5879, 0.0441, 0.8177], ["Hf", 0.2163, 0.6039, 0.9017], ["O", 0.5217, 0.0383, 0.0744], ["Ti", 0.3102, 0.876, 0.8235], ["Ti", 0.6063, 0.722, 0.1715], ["O", 0.7674, 0.8066, 0.1771], ["O", 0.7053, 0.1996, 0.9664], ["O", 0.1508, 0.3254, 0.153], ["O", 0.4524, 0.2309, 0.9981]]}, "run_times": ["r²SCAN and HSE06 on the channel's crystal in our DFT code (4 atoms): 11 s on 16 vCPUs (Intel Xeon).", "melt, quench and vibrations of the glass with PET-MAD, 6 runs (110 atoms): 1,026 to 2,282 s each on 4 vCPUs (AMD EPYC, Intel Xeon).", "r²SCAN relaxation of the glass in our DFT code, 6 runs (110 atoms): 289 to 811 s each on 16 vCPUs (AMD EPYC, Intel Xeon).", "levels of the glass in our DFT code, once with HSE06 and twice with dielectric-dependent PBE0, 6 runs (110 atoms): 410 to 953 s each on 16 vCPUs (AMD EPYC).", "melt and quench of the insulator on the channel with PET-MAD, 10 runs (289 atoms): 1,059 to 1,849 s each on 16 vCPUs (AMD EPYC, Intel Xeon).", "r²SCAN relaxation of the stack in our DFT code, 10 runs (379 atoms): 529 to 1,049 s each on 16 vCPUs (AMD EPYC, Intel Xeon)."]}